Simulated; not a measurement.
{"formula": "BaFe2Se3", "space_group": "Pnma", "property": "relaxed structure and ground state", "method": {"name": "vdW-DF-cx", "program": "VASP 6.6.1", "in_general": "The crystal is relaxed with density functional theory in VASP, a plane-wave PAW code, using vdW-DF-cx, a nonlocal van der Waals functional, with spin. DFT starts from a learned potential's guess (PET-MAD or PET-OMat) where that lies near the starting structure, and from the starting structure too where the guess goes far. A few collinear magnetic orders are tried wherever a moment survives, and the relaxation keeps the starting symmetry unless such an order lowers it. All this is at 0 K, for perfectly ordered crystals, without zero-point energy, spin–orbit coupling or a Hubbard U. VASP gives the energies, forces and stresses, and our own optimiser moves the atoms and the cell, with the stress corrected for the finite cutoff.", "caveats": ["This functional's exchange is a GGA's, which makes a magnetic insulator's gap far too narrow, or closes it. In our test rev-vdW-DF2 gave NiCl₂ 1.0 eV, where HSE06 gave 4.2.", "The ground state's runs didn't search the filling of the open d or f shell, so a state of lower energy, perhaps with a gap, may have been missed."]}, "notes": ["This functional's exchange is a GGA's, which makes a magnetic insulator's gap far too narrow, or closes it. In our test rev-vdW-DF2 gave NiCl₂ 1.0 eV, where HSE06 gave 4.2."], "structure": {"cell": {"a": 11.418, "b": 5.331, "c": 8.978}, "sites": [["Ba", "4c", 0.1832, 0.25, 0.0224], ["Fe", "8d", 0.0056, 0.0014, 0.3499], ["Se", "4c", 0.1195, 0.25, 0.5083], ["Se", "4c", 0.3555, 0.25, 0.7302], ["Se", "4c", 0.3912, 0.25, 0.3106]], "relaxed_in": "vdW-DF-cx", "starting_structure": "a measured one from the Crystallography Open Database", "before_relaxation": {"space_group": "Pnma", "cell": {"a": 12, "b": 5.471, "c": 9.216}, "sites": [["Ba", "4c", 0.1841, 0.25, 0.0106], ["Fe", "8d", 0.0053, 0.0007, 0.3546], ["Se", "4c", 0.1273, 0.25, 0.5071], ["Se", "4c", 0.3569, 0.25, 0.7305], ["Se", "4c", 0.3981, 0.25, 0.3174]]}}, "values": {"volume_Å3_per_atom": 22.77, "density_g_per_cm3": 5.91, "formation_energy_eV_per_atom": -0.864, "band_gap_eV": 0.0, "magnetic_order": "antiferromagnetic", "net_spin_moment_μB_per_formula_unit": 0.0, "largest_atomic_spin_moment_μB": 2.22}, "measured": ["Measured at 300 K: a = 12.000 Å, b = 5.471 Å and c = 9.216 Å (Caron et al., Physical Review B, 2011; COD 1504313). The relaxed volume is 9.7% smaller. In the measured cell, the relaxed fractional coordinates put every atom within 0.11 Å of its measured place."], "notes_on_the_results": {"notes": ["Relaxed BaFe₂Se₃: space group Pnma, 24 atoms in the primitive cell, 22.77 Å³ per atom, 5.91 g/cm³", "Neighbours: Ba has 9 Se at 3.28 to 3.66 Å [2 more Se at 4.38 to 4.42 Å]. Fe has 4 Se (3 at 2.34 and 1 at 2.35 Å) and 3 Fe (1 at 2.65, 1 at 2.68 and 1 at 2.70 Å) [FeSe₄ tetrahedron, angles 103 to 115°]. Se1 has 4 Fe at 2.34 Å and 2 Ba at 3.49 Å. Se2 has 2 Fe at 2.34 Å (70° apart) and 3 Ba at 3.28 Å. Se3 has 2 Fe at 2.35 Å (69° apart) and 4 Ba (2 at 3.38, 1 at 3.51 and 1 at 3.66 Å). The shortest Ba–Fe distance is 3.81 Å.", "Formation energy: −0.864 eV per atom, from bcc Ba (space group Im-3m), ferromagnetic bcc Fe (space group Im-3m) and trigonal Se (space group P3_121).", "Magnetism: antiferromagnetic, with no net moment. Spins are opposed in all of the Fe–Fe pairs at 2.65 Å and in all at 2.68 Å. The moments within atomic spheres, whose radii are about 0.4 of each atom's shortest bond and so grow with it, are Fe ±2.22 μB.", "This is the lowest state found from 36 collinear starts. On one structure close to the final one, rougher runs with fewer k-points give the states these energies in meV per Fe, by the share of Fe–Fe pairs that are opposed: this order (all at 2.65 Å, all at 2.68 Å, none at 2.70 Å, none at 5.96 Å and 1/3 at 5.99 Å), −219; all at 2.65 Å, all at 2.68 Å, none at 2.70 Å, none at 5.96 Å and none at 5.99 Å, −214; all at 2.65 Å, all at 2.68 Å, none at 2.70 Å, none at 5.96 Å and 2/3 at 5.99 Å, −211; all at 2.65 Å, all at 2.68 Å, all at 2.70 Å, all at 5.96 Å and all at 5.99 Å, −125; parallel, 0. With each relaxed and with the full k-points, this state lies 172 meV per Fe below parallel spins. The list leaves out further states, from −113 up.", "Band gap (vdW-DF-cx): none, or under 0.05 eV, as the valence and conduction bands touch or nearly do. They are at most 0.03 eV apart, and the search goes no further. The density of states at the Fermi level, averaged over about 0.1 eV, is 0.41 per eV per atom."]}, "run_times": {"this_calculation": ["VASP, vdW-DF-cx single point, 42 runs: from 3.0 min (24 atoms, 54 k-points, light settings) to 73 min (48 atoms, 48 k-points, spin-polarised) on 32 vCPUs, summing to 8.2 h.", "The learned potential PET-OMat, finite-difference Hessian to precondition DFT's relaxation, 7 runs: from 10 s to 18 s (both of those: 24 atoms) on 4 vCPUs, summing to 96 s.", "VASP, vdW-DF-cx relaxation, 7 runs: from 14 min (24 atoms, 54 k-points, 4 steps) to 7.9 h (48 atoms, 20 k-points, spin-polarised, 14 steps) on 32 vCPUs, summing to 16 h.", "VASP, vdW-DF-cx single point with band energies (48 atoms, 48 k-points, bands at 72 k-points, spin-polarised): 5.0 h on 32 vCPUs (AMD EPYC).", "Together these used 935 vCPU-hours."]}}